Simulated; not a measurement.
{"formula": "Y4Cu3Ga", "space_group": "Pmm2", "property": "relaxed structure and formation energy", "method": {"name": "r²SCAN", "program": "dft", "known_error": "On alloys and other crystals with few anions or none in our tests, it missed measured formation enthalpies by 0.05 eV per atom and volumes by 1.5% on average. Its competing phases and elements may have used any of our builds. Put on one zero, their energies agreed within 0.13 meV per atom in nine of ten, but about one magnetic run in fifty ended in another state."}, "notes": ["A learned potential took the relaxation's first steps, and DFT finished it. No distortion of lower symmetry was looked for, except any that an order of spins or orbitals brings, so the crystal may be unstable against one.", "The hull is built from a list of measured and predicted phases of these elements, in the same method. Most of those were relaxed by a learned potential and then loosely by DFT, which in a few left the potential's cell as it was.", "In our tests the cohesive energies of 22 transition metals missed by 0.4 eV per atom on average, and a compound carries its elements' errors in proportion.", "The states at the Fermi level are averaged over about 0.1 eV.", "A label such as Y1 counts that element's sites, in the structure's order.", "The formation energy is relative to hcp Y (ferromagnetic in r²SCAN, unlike the real metal; the moments lower that metal by about 40 meV per Y atom), fcc Cu and α-Ga."], "caution": "Some of these results are doubtful; see the notes after them.", "values": {"formation_energy_eV_per_atom": -0.335, "energy_above_hull_meV_per_atom": 38, "cohesive_energy_eV_per_atom": 4.21, "band_gap_eV": 0.0, "states_at_fermi_level_per_eV_per_atom": 0.76, "unenhanced_sommerfeld_coefficient_mJ_per_K2_per_mol_of_atoms": 1.8, "density_g_per_cm3": 5.77, "volume_Å3_per_atom": 22.17, "magnetic_order": "ferrimagnetic", "kind_of_order_is_decided_in_this_method": false, "net_moment_μB_per_formula_unit": 0.07, "dimensions_of_bonding": 3, "is_polar": true, "nearest_neighbours_Å": {"Cu–Cu": 2.62, "Cu–Ga": 2.67, "Y–Cu": 2.86}, "neighbours": {"Y1": "3 Cu (2 at 2.97 and 1 at 3.06 Å), 4 Ga at 3.01 Å and 8 Y (4 at 3.73, 2 at 3.78 and 2 at 3.85 Å)", "Y2": "5 Cu (1 at 2.99 and 4 at 3.03 Å), 2 Ga at 3.04 Å and 4 Y at 3.67 Å", "Y3": "7 Cu (2 at 2.88, 4 at 3.00 and 1 at 3.11 Å) and 6 Y (2 at 3.64 and 4 at 3.67 Å)", "Y4": "6 Cu (2 at 2.86 and 4 at 2.99 Å), 1 Ga at 3.12 Å and 8 Y (2 at 3.64, 4 at 3.73 and 2 at 3.78 Å)", "Cu1 and Cu2": "2 Cu at 2.62 Å and 7 Y at 2.86 to 3.06 Å", "Cu3": "2 Ga at 2.67 Å (111° apart) and 7 Y (2 at 2.97, 4 at 3.03 and 1 at 3.11 Å)", "Ga": "2 Cu at 2.67 Å (111° apart) and 7 Y (4 at 3.01, 2 at 3.04 and 1 at 3.12 Å)"}, "shortest_distances_of_other_pairs_Å": {"Ga–Ga": 3.78}, "lowest_mixture_of_other_formulas": [{"formula": "YCu", "space_group": "Pnma", "share_of_atoms": 0.75, "formation_energy_eV_per_atom": -0.242, "structure_is_from": "the Materials Project"}, {"formula": "YGa", "space_group": "Cmcm", "share_of_atoms": 0.25, "formation_energy_eV_per_atom": -0.764, "structure_is_from": "the Materials Project"}], "energy_above_that_mixture_meV_per_atom": 38}, "structure": {"cell": {"a": 3.783, "b": 4.405, "c": 10.644}, "sites": [["Y", "1a", 0, 0, 0], ["Y", "1b", 0, 0.5, 0.297], ["Y", "1c", 0.5, 0, 0.5081], ["Y", "1d", 0.5, 0.5, 0.7803], ["Cu", "1a", 0, 0, 0.7122], ["Cu", "1b", 0, 0.5, 0.5782], ["Cu", "1c", 0.5, 0, 0.2154], ["Ga", "1d", 0.5, 0.5, 0.0734]], "relaxed_in": "r²SCAN", "before_relaxation": {"source": "a calculated one from the Alexandria database", "space_group": "Pmm2", "cell": {"a": 3.705, "b": 4.47, "c": 10.796}, "sites": [["Y", "1a", 0, 0, 0], ["Y", "1b", 0, 0.5, 0.2991], ["Y", "1c", 0.5, 0, 0.5098], ["Y", "1d", 0.5, 0.5, 0.7839], ["Cu", "1a", 0, 0, 0.7164], ["Cu", "1b", 0, 0.5, 0.5775], ["Cu", "1c", 0.5, 0, 0.2201], ["Ga", "1d", 0.5, 0.5, 0.0735]]}}, "notes_on_the_results": {"notes": ["Another structure of this formula, one from Alexandria in space group R-3m, lies 1 meV per atom above the crystal, which counts as a tie, and its volume is about 4% smaller.", "The magnetic order is undecided, since a rougher run with opposed spins, which are slight within the atomic spheres, ended near or below parallel spins and wasn't followed up. DFT often gives a metal weak moments that the real one lacks, so this one's may not be real."]}, "run_times": {"relaxation_and_ground_state": ["The learned potential PET-MAD, first guess at the structure, which DFT may not use (8 atoms): 13 s on 4 vCPUs (AMD EPYC).", "r²SCAN single point, 7 runs (8 atoms): from 18 s (192 k-points, light settings) to 96 s (192 k-points, spin-polarised, light settings) on 4 vCPUs (Intel Xeon), summing to 6.6 min.", "r²SCAN single point, 5 runs (spin-polarised): from 25 s to 2.9 min (both of those: 16 atoms, 96 k-points, light settings) on 16 vCPUs (Intel Xeon), summing to 6.7 min.", "r²SCAN relaxation, 2 runs (8 atoms, 210 k-points): 15 s (5 steps) and 63 s (spin-polarised, 6 steps) on 16 vCPUs (Intel Xeon).", "r²SCAN single point with band energies (8 atoms, 528 k-points, bands at 237 k-points, spin-polarised): 94 s on 16 vCPUs (Intel Xeon).", "Together these used 3.0 vCPU-hours."]}}